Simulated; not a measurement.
{"formula": "MnSnF4", "space_group": "I4_1md", "property": "magnetocrystalline anisotropy and orbital moments", "method": {"name": "r²SCAN with spin–orbit coupling, in the projected form, by second variation, without the spins' canting", "program": "dft", "known_error": "On insulators with first-row d³ or high-spin d⁵ ions in our tests, it missed the measured anisotropy by up to 0.35 meV per magnetic atom. On eight of those in the DFT code, second variation missed by up to 0.13 meV, which was half of that crystal's measured value, and gave the wrong sign for one with a tiny anisotropy. r²SCAN has no unique form for spins that can tilt. On 60 random magnets with small cells, in the DFT code but with older PAW data and coarser k-meshes, the spin–orbit part in its multicollinear form, which we trust less, differed from the projected form's by a median of 21%, and had the other sign for 6."}, "notes": ["Spin–orbit coupling is added to the collinear state by second variation. In r²SCAN the spin moments within atomic spheres are Mn ±4.24 μB. This calculation leaves out the U, so its moments and gap differ from the ground state's. Without spin–orbit coupling, and on a rough k-mesh, the gap is about 3.3 eV.", "The anisotropy is for 0 K, and includes the dipolar energy.", "The remaining notes are on the crystal's structure and ground state.", "In our tests on five chlorides and bromides, the gap in r²SCAN with a U was up to 1.5 eV too narrow. We have tested no fluoride, whose gap may be several eV too narrow.", "r²SCAN+U can choose the wrong magnetic order, or give one to a crystal that really has none."], "caution": "Some of these results are doubtful; see the notes after them.", "values": {"anisotropy_constant_MJ_per_m3": 0.067, "anisotropy_energy_meV_per_magnetic_atom": 0.04, "easy_axis": "c", "direction_is_clear_of_the_known_error": false}, "structure": {"cell": {"a": 7.276, "c": 7.194}, "sites": [["Mn", "4a", 0, 0, 0], ["Sn", "4a", 0, 0, 0.5025], ["F", "8b", 0, 0.1801, 0.7596], ["F", "8b", 0, 0.2061, 0.2064]], "relaxed_in": "r²SCAN+U (U = 1.7 eV on Mn)", "starting_structure": "a calculated one from the Alexandria database"}, "ground_state": {"method": "r²SCAN+U", "program": "dft", "energy_above_hull_meV_per_atom": 104, "magnetic_order": "antiferromagnetic"}, "notes_on_the_results": {"notes": ["In the calculated order, spins are opposed in all of the Mn–Mn pairs at 4.06 Å. The real crystal's pattern can be another.", "The easy axis comes out as c. Spins at right angles to it, along a, cost 0.0396 meV per magnetic atom more, so K = 0.067 MJ/m³. K is less than semilocal functionals usually miss by in an insulator, so which direction is easier isn't settled.", "In meV per magnetic atom, the energy along a less that along c is made of +0.0207 from spin–orbit coupling in second variation and +0.0189 from the dipolar fields between the atoms (without a sample's shape). Half the change in each element's spin–orbit energy is Mn +0.0098, Sn +0.0128, F −0.0014. That splits what two elements cause together equally between them, and would add up to the first part if second order were exact.", "Orbital moments projected on orthogonalised (Löwdin) atomic orbitals are all under 0.002 μB.", "The dipolar part is summed over the spin density of the run without spin–orbit coupling. It leaves out each atom's field on itself, taking an atom to be all the points that lie nearest to it. With touching spheres as the atoms, it would be +0.0134 meV per magnetic atom, in place of +0.0189.", "In its projected form, r²SCAN sees the spin density only along the direction that is being tested, so a tilt of the spins away from that direction has no exchange field. Symmetry lets the spins cant when they lie along some of these directions. The projected form leaves out the energy of that canting, which can exceed the whole anisotropy, and reverse its sign. Second variation in the multicollinear form, which includes canting but can also give an ion a false anisotropy, above all one of spin ½, would make the whole energy along a less that along c +0.043 meV per magnetic atom, in place of +0.040.", "The finest k-mesh has 512 points, with a smearing of 0.05 eV. The directions are compared by their free energies at that smearing. The PAW data and the cutoff, of 627 eV, are the defaults of the DFT code.", "The remaining notes are on the crystal's structure and ground state.", "Another structure of this formula, one from Alexandria in space group P-1, lies 86 meV per atom below the crystal."]}, "run_times": {"this_property": ["r²SCAN single point (12 atoms, 4×4×4 k-mesh, spin-polarised): 28 s on 4 vCPUs (Intel Xeon).", "NumPy and SciPy, dipolar sum over the spin density: 12 s on 4 vCPUs (Intel Xeon).", "r²SCAN single point with force-theorem magnetic anisotropy, continued from the converged state, 2 runs (12 atoms, 4×4×4 k-mesh, 8×8×8 k-mesh for the non-self-consistent bands, spin-polarised): 4.1 to 5.7 min each on 4 vCPUs (Intel Xeon).", "Together these used 42 vCPU-minutes."]}}